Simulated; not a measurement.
{"material": "amorphous SiO₂/largely crystalline HfO₂ with an oxide layer of 50% Be and 50% C, at 3.6×10¹⁴ cations/cm²", "family": "thinner and thicker dipole layers between amorphous silica and largely crystalline hafnia", "design": {"dopant": "Be", "codopant": "C", "share": 50, "cations": 4}, "added_cations_1e14_per_cm2": {"Be": 1.81, "C": 1.81}, "method": "Learned potentials made this structure. NEP89 quenched the two films, and PET-MAD relaxed them, and then, with every mass set to 25 u, melted the middle of the stack at 5000 K, held it at 3200 K for 4.5 ps, cooled it to 1400 K in 9 ps and then to 100 K, and relaxed it. r²SCAN at 500 eV (PAW, Γ point, dipole correction) then relaxed it for up to 12 steps, towards 0.12 eV/Å. Atoms tagged 0 stayed where the potentials put them, and those tagged 2 moved as one body. The undoped stacks' and crystalline oxides' values were calculated beforehand in the DFT code, with the same PAW files. A threshold shift is the vacuum step of a blank, which is the same stack with a layer of HfO₂, less this stack's. In trials with C alone, at eight cations a cell, no chain of bonds joined the silica to the hafnia in 12 of 16 cells. The shift of such a cell is that of two separate faces with the oxide between them, and not of a bonded gate stack. About half of the carbon was free CO₂. The blank's layer has as many cations as this one. What HSE06 adds to the blank is taken from a blank with eight. No cell was tested for whether bonds still join the silica to the hafnia.", "check_against_measurements": "At this dose the method failed its check. With La, Al and Y, mean shifts from the blank were 0.165 V off, where predicting no shift gives 0.166, though the three came out in the measured order. From the stack with no layer, which wasn't the check's zero, they were 0.05 V off. The measured values were interpolated or scaled from other doses, and the other elements and quantities are unchecked at this one. No measured shift was compared for Be. No measured shift was compared for C.", "limits": "There is no silicon channel, gate metal or fixed charge, and the layer was put at the interface by hand. The potentials have no explicit long-range electrostatics. PET-MAD's energies favour large dipoles more than r²SCAN's do, so it probably exaggerates differences between layers. The slab's free faces can set its gap. The melt's height is fixed by an assumed volume for each oxide, which the added thickness mostly repeats.", "note": "This is one small glass. Its step scatters from glass to glass by 0.6 to 1.2 V, depending on the layer, so only the mean of many is a prediction. A state's shares are as the DFT code divides it among the atoms, and another division would give other shares.", "zero_of_the_shifts": "The blank only adds HfO₂ to HfO₂, which should shift nothing, yet its vacuum step lies 0.21 ± 0.05 V from that of the stack with no layer, for an unknown cause. So the zero of these shifts is unsure by about that much, and those from the blank were mostly more negative than the measured ones. This layer's mean shift is negative from the blank and positive from the stack with no layer, so the calculation doesn't show which way it moves a threshold.", "threshold_shift_of_all_cells_V": {"mean": -0.078, "standard_error": 0.097, "cells": 120, "mean_from_the_stack_with_no_layer": 0.145}, "r2SCAN": {"vacuum_step_hafnia_less_silica_eV": -2.773, "slab_gap_eV": 3.184, "highest_filled_state_shares": {"Si": 0.03, "O": 0.94, "Hf": 0.01, "Be": 0.01, "C": 0.0}, "lowest_empty_state_shares": {"Si": 0.0, "O": 0.39, "Hf": 0.6, "Be": 0.0, "C": 0.01}, "threshold_shift_V": 1.427, "largest_force_left_eV_per_angstrom": 0.162, "dopants": {"Be": {"effective_coordination_number": 2.67, "oxygen_bond_angstrom": 1.524, "share_of_its_oxygens_on_Si": 0.8, "share_of_its_oxygens_on_Hf": 0.4}, "C": {"effective_coordination_number": 2.49, "oxygen_bond_angstrom": 1.224, "share_of_its_oxygens_on_Si": 0.0, "share_of_its_oxygens_on_Hf": 0.6}}, "Si_O_Si_bridges": 43, "oxygens_on_one_Si": 10, "O_O_bonds": 0}, "structure_from_the_learned_potentials": {"cell_angstrom": [10.5, 10.5, 28.0], "elements": "Si O Si O O Si Si O Si O O O O Si O Si O O O O Si O Si O O Si Si Si O O O O Si O O Si O O O Si O O O Si O Si O O O O O O O Si Si O O O O O O O Si Si Si O Si O O Si O O Hf Hf Hf Hf Hf O O O Hf Hf O Hf Hf O O O O O O Hf O O O O O O Hf Hf O Hf O O O O O O Hf O O O Hf O Hf O Hf Hf O O O O O Hf O Hf O O O O O Hf Hf O Hf Hf O O O O O O O O O Be O C C O O Be O O", "tags": "1111001010010000000001011110000101010010101000101011001100011111111100112221222221112211211212121111121211121212221211212212121212211221211121221111111111", "positions_angstrom": [[7.305, 4.843, 9.252], [4.109, 4.113, 11.592], [0.918, 1.506, 11.369], [1.356, 0.6, 10.121], [0.617, 8.298, 5.913], [5.634, 7.336, 8.594], [5.678, 4.491, 11.894], [6.863, 6.361, 9.043], [9.666, 8.452, 11.793], [8.092, 10.269, 7.989], [0.619, 5.64, 6.049], [4.874, 7.8, 9.931], [3.835, 1.949, 5.423], [0.667, 4.243, 6.879], [4.625, 6.351, 7.768], [8.202, 0.136, 6.395], [4.425, 3.103, 7.664], [7.179, 9.641, 5.583], [0.771, 4.534, 8.477], [8.822, 2.155, 8.624], [4.677, 1.736, 8.503], [6.338, 4.249, 10.4], [8.435, 2.931, 7.257], [2.538, 8.814, 9.693], [6.341, 3.583, 12.992], [3.326, 7.584, 10.38], [3.449, 2.682, 11.3], [1.352, 7.004, 6.509], [7.817, 1.752, 6.272], [5.42, 7.312, 5.421], [9.778, 3.491, 6.557], [8.712, 7.239, 11.283], [3.579, 0.453, 6.066], [7.96, 1.552, 13.21], [2.006, 3.444, 6.446], [2.401, 1.606, 13.677], [9.753, 10.49, 5.915], [1.272, 7.04, 8.142], [3.169, 7.662, 11.986], [5.799, 8.831, 5.988], [3.674, 1.797, 12.672], [2.869, 7.014, 5.96], [1.821, 2.852, 11.189], [7.788, 0.97, 9.038], [6.238, 1.427, 8.827], [0.658, 9.84, 6.411], [8.784, 4.908, 9.864], [2.009, 0.063, 5.856], [0.406, 6.019, 10.613], [0.725, 9.852, 8.02], [7.805, 0.565, 10.58], [0.055, 8.885, 10.504], [3.978, 0.544, 7.644], [3.627, 3.347, 6.269], [10.346, 7.305, 14.58], [9.85, 1.746, 11.444], [5.976, 8.555, 7.581], [4.214, 4.76, 5.67], [7.401, 4.099, 7.78], [10.494, 5.587, 14.681], [1.314, 0.79, 12.796], [4.004, 1.943, 9.971], [9.38, 5.742, 11.11], [1.301, 5.865, 9.29], [8.613, 0.812, 11.979], [5.582, 6.01, 12.514], [1.15, 9.612, 9.564], [9.231, 4.918, 12.459], [4.566, 9.791, 5.505], [4.319, 6.324, 6.165], [8.99, 9.778, 12.406], [2.801, 6.116, 9.872], [6.942, 4.399, 21.047], [9.529, 2.646, 22.145], [4.278, 9.648, 22.138], [1.641, 4.544, 15.338], [9.531, 9.646, 22.143], [8.382, 0.9, 22.571], [5.532, 6.147, 20.562], [2.811, 6.148, 20.758], [1.695, 4.399, 21.049], [5.43, 6.049, 18.453], [1.732, 3.021, 14.145], [0.273, 2.9, 18.445], [9.528, 6.145, 22.145], [5.573, 4.402, 22.522], [9.131, 2.102, 17.245], [1.372, 4.43, 19.034], [0.322, 7.901, 22.511], [6.541, 0.889, 18.964], [1.799, 5.966, 16.972], [1.695, 7.899, 21.042], [2.81, 0.844, 15.041], [8.381, 4.399, 22.573], [5.631, 9.716, 13.288], [0.322, 4.394, 22.519], [8.896, 7.559, 15.277], [4.26, 0.956, 17.875], [2.733, 7.801, 16.527], [2.53, 1.045, 16.948], [4.355, 4.422, 18.188], [6.944, 7.894, 21.043], [1.057, 7.921, 15.409], [2.808, 2.651, 20.761], [9.197, 0.485, 18.766], [4.045, 7.971, 15.116], [6.893, 6.036, 16.88], [0.284, 2.641, 20.563], [5.465, 2.714, 18.413], [8.063, 6.145, 20.751], [9.636, 4.611, 17.754], [5.529, 2.657, 20.562], [6.945, 0.899, 21.043], [2.808, 9.65, 20.75], [0.322, 9.507, 18.422], [5.571, 0.9, 22.51], [4.091, 6.842, 13.469], [5.612, 9.698, 18.373], [8.382, 7.892, 22.571], [9.585, 7.831, 18.056], [8.057, 2.651, 20.757], [3.132, 7.903, 22.568], [6.426, 2.88, 16.739], [4.279, 2.65, 22.148], [4.318, 7.743, 17.953], [1.692, 0.899, 21.044], [1.545, 2.889, 16.854], [3.132, 0.897, 22.569], [1.467, 7.86, 18.936], [0.28, 9.65, 20.558], [5.572, 7.899, 22.514], [7.869, 7.851, 16.946], [7.84, 4.166, 16.726], [3.131, 4.402, 22.579], [4.28, 6.149, 22.147], [0.417, 6.146, 18.43], [5.531, 9.645, 20.555], [6.762, 7.91, 18.9], [1.999, 9.626, 17.186], [6.838, 4.346, 18.912], [0.287, 6.144, 20.564], [1.28, 1.018, 18.75], [0.322, 0.894, 22.517], [8.055, 9.646, 20.761], [10.474, 7.773, 13.05], [9.29, 4.778, 13.916], [5.639, 0.886, 14.895], [9.275, 0.843, 17.541], [5.645, 0.063, 14.082], [3.059, 5.486, 14.467], [6.73, 9.421, 16.799], [7.505, 2.929, 13.629], [9.75, 10.481, 16.726], [8.339, 3.922, 14.808]]}, "structure_after_r2SCAN": {"cell_angstrom": [10.5, 10.5, 28.0], "elements": "Si O Si O O Si Si O Si O O O O Si O Si O O O O Si O Si O O Si Si Si O O O O Si O O Si O O O Si O O O Si O Si O O O O O O O Si Si O O O O O O O Si Si Si O Si O O Si O O Hf Hf Hf Hf Hf O O O Hf Hf O Hf Hf O O O O O O Hf O O O O O O Hf Hf O Hf O O O O O O Hf O O O Hf O Hf O Hf Hf O O O O O Hf O Hf O O O O O Hf Hf O Hf Hf O O O O O O O O O Be O C C O O Be O O", "tags": "1111001010010000000001011110000101010010101000101011001100011111111100112221222221112211211212121111121211121212221211212212121212211221211121221111111111", "positions_angstrom": [[7.342, 4.852, 9.232], [4.265, 4.041, 11.684], [1.068, 1.454, 11.392], [1.483, 0.582, 10.118], [0.617, 8.298, 5.913], [5.634, 7.336, 8.594], [5.85, 4.418, 11.901], [6.863, 6.361, 9.043], [9.778, 8.428, 11.78], [8.092, 10.269, 7.989], [0.619, 5.64, 6.049], [4.901, 7.806, 9.943], [3.835, 1.949, 5.423], [0.667, 4.243, 6.879], [4.625, 6.351, 7.768], [8.202, 0.136, 6.395], [4.425, 3.103, 7.664], [7.179, 9.641, 5.583], [0.771, 4.534, 8.477], [8.822, 2.155, 8.624], [4.677, 1.736, 8.503], [6.457, 4.164, 10.4], [8.435, 2.931, 7.257], [2.554, 8.766, 9.691], [6.518, 3.578, 13.052], [3.354, 7.54, 10.353], [3.586, 2.639, 11.31], [1.352, 7.004, 6.509], [7.817, 1.752, 6.272], [5.42, 7.312, 5.421], [9.778, 3.491, 6.557], [8.789, 7.22, 11.335], [3.579, 0.453, 6.066], [8.105, 1.512, 13.194], [2.006, 3.444, 6.446], [2.73, 1.403, 13.598], [9.753, 10.49, 5.915], [1.272, 7.04, 8.142], [3.255, 7.59, 11.973], [5.799, 8.831, 5.988], [3.931, 1.582, 12.526], [2.869, 7.014, 5.96], [1.956, 2.817, 11.285], [7.788, 0.97, 9.038], [6.238, 1.427, 8.827], [0.658, 9.84, 6.411], [8.834, 4.968, 9.806], [2.009, 0.063, 5.856], [0.475, 6.036, 10.606], [0.725, 9.852, 8.02], [7.882, 0.559, 10.584], [0.07, 8.914, 10.46], [3.978, 0.544, 7.644], [3.627, 3.347, 6.269], [10.713, 7.122, 14.423], [9.999, 1.669, 11.462], [5.976, 8.555, 7.581], [4.214, 4.76, 5.67], [7.401, 4.099, 7.78], [10.92, 5.404, 14.439], [1.495, 0.717, 12.804], [4.022, 1.948, 9.945], [9.45, 5.736, 11.075], [1.335, 5.855, 9.265], [8.734, 0.766, 11.959], [5.822, 5.974, 12.402], [1.198, 9.612, 9.538], [9.333, 4.854, 12.39], [4.566, 9.791, 5.505], [4.319, 6.324, 6.165], [9.072, 9.728, 12.421], [2.847, 6.071, 9.841], [7.389, 4.08, 20.894], [9.976, 2.326, 21.992], [4.726, 9.329, 21.985], [2.079, 4.458, 15.185], [9.979, 9.326, 21.99], [8.83, 0.58, 22.418], [5.98, 5.827, 20.409], [3.258, 5.828, 20.605], [2.142, 4.08, 20.896], [5.846, 5.729, 18.296], [2.289, 2.896, 14.094], [0.752, 2.609, 18.267], [9.976, 5.825, 21.992], [6.02, 4.082, 22.369], [9.564, 1.821, 17.136], [1.808, 4.136, 18.897], [0.77, 7.581, 22.358], [6.985, 0.563, 18.817], [2.179, 5.676, 16.873], [2.143, 7.58, 20.889], [3.177, 0.568, 14.896], [8.828, 4.08, 22.42], [5.808, 8.905, 12.877], [0.769, 4.075, 22.366], [9.27, 7.261, 15.161], [4.717, 0.646, 17.683], [3.164, 7.494, 16.314], [2.956, 0.732, 16.804], [4.807, 4.082, 18.042], [7.392, 7.574, 20.89], [1.419, 7.692, 15.291], [3.256, 2.331, 20.608], [9.616, 0.115, 18.574], [4.46, 8.069, 15.013], [7.305, 5.716, 16.763], [0.731, 2.322, 20.41], [5.917, 2.381, 18.246], [8.51, 5.825, 20.598], [10.08, 4.322, 17.604], [5.977, 2.337, 20.409], [7.393, 0.579, 20.89], [3.255, 9.33, 20.597], [0.786, 9.199, 18.255], [6.019, 0.581, 22.357], [4.449, 6.968, 13.329], [6.04, 9.401, 18.202], [8.83, 7.572, 22.418], [10.012, 7.547, 17.903], [8.505, 2.331, 20.604], [3.579, 7.583, 22.416], [6.871, 2.529, 16.573], [4.726, 2.331, 21.995], [4.741, 7.358, 17.758], [2.14, 0.579, 20.891], [2.008, 2.588, 16.729], [3.579, 0.578, 22.416], [1.897, 7.552, 18.805], [0.728, 9.33, 20.405], [6.02, 7.58, 22.361], [8.278, 7.526, 16.834], [8.27, 3.848, 16.638], [3.579, 4.082, 22.426], [4.728, 5.83, 21.994], [0.822, 5.853, 18.301], [5.978, 9.325, 20.402], [7.183, 7.591, 18.76], [2.481, 9.307, 17.064], [7.301, 3.998, 18.76], [0.735, 5.824, 20.412], [1.736, 0.705, 18.624], [0.77, 0.574, 22.364], [8.502, 9.326, 20.608], [10.713, 7.755, 12.956], [9.617, 4.645, 13.803], [5.987, 0.129, 14.423], [9.751, 0.547, 17.377], [5.889, -0.724, 13.666], [3.438, 5.673, 14.543], [7.183, 9.124, 16.668], [7.732, 2.908, 13.586], [10.33, 10.265, 16.543], [8.704, 3.773, 14.713]]}, "run_times": ["melt and quench of 2 cells with the learned potential PET-MAD, 64 runs (154 atoms): 2,190 to 4,213 s each on 4 vCPUs (AMD EPYC, Intel Xeon).", "r²SCAN relaxation, 121 runs (154 atoms): 111 to 4,008 s each on 16 vCPUs (AMD EPYC, Intel Xeon).", "HSE06 single point, 4 runs (154 atoms): 328 to 388 s each on 16 vCPUs (AMD EPYC)."]}